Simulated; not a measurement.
{"formula": "Zn2Ge3O8", "space_group": "C2/m", "property": "electric field gradients and quadrupole couplings", "method": {"name": "r²SCAN", "program": "dft", "known_error": "In our tests on 74 crystals, 83 quadrupole couplings of various elements lay typically 10% from the measured ones, and within 25% four times in five, though small ones can be far off."}, "notes": ["The gradients are for atoms at rest. Vzz is the tensor's principal value of largest size. A coupling is the size of eQVzz/h, for the isotope's tabulated quadrupole moment Q (Stone, IAEA, INDC(NDS)-0833, 2021). A site's number counts its element's sites in the structure's order.", "The remaining notes are on the crystal's structure and ground state.", "The gap in r²SCAN is typically 20 to 30% too narrow, by our tests."], "caution": "The crystal's structure or ground state is in some doubt; see the notes after the results.", "values": {"sites": {"Zn": {"Vzz_1e21_V_per_m2": 1.84, "asymmetry": 0.55, "Vzz_axis": "at 50° to its shortest bond (to O)", "isotope": "67Zn", "quadrupole_coupling_size_MHz": 5.42, "highest_NQR_line_MHz": 1.55}, "Ge1": {"Vzz_1e21_V_per_m2": -3.59, "asymmetry": 0.02, "isotope": "73Ge", "quadrupole_coupling_size_MHz": 17.0, "highest_NQR_line_MHz": 2.83}, "Ge2": {"Vzz_1e21_V_per_m2": -2.75, "asymmetry": 0.66, "isotope": "73Ge", "quadrupole_coupling_size_MHz": 13.0, "highest_NQR_line_MHz": 2.1}, "O1": {"Vzz_1e21_V_per_m2": -6.69, "asymmetry": 0.03, "isotope": "17O", "quadrupole_coupling_size_MHz": 4.14, "highest_NQR_line_MHz": 1.24}, "O2": {"Vzz_1e21_V_per_m2": -11.0, "asymmetry": 0.28, "isotope": "17O", "quadrupole_coupling_size_MHz": 6.81, "highest_NQR_line_MHz": 2.01}, "O3": {"Vzz_1e21_V_per_m2": -6.03, "asymmetry": 0.4, "isotope": "17O", "quadrupole_coupling_size_MHz": 3.73, "highest_NQR_line_MHz": 1.09}}}, "structure": {"cell": {"a": 9.794, "b": 5.693, "c": 4.926, "beta": 101.47}, "sites": [["Zn", "4i", 0.2929, 0, 0.9027], ["Ge", "2a", 0, 0, 0], ["Ge", "4h", 0, 0.2578, 0.5], ["O", "4i", 0.0993, 0, 0.3664], ["O", "4i", 0.3944, 0, 0.6006], ["O", "8j", 0.1137, 0.2261, 0.8645]], "relaxed_in": "r²SCAN", "starting_structure": "a calculated one from the Alexandria database"}, "ground_state": {"method": "r²SCAN", "program": "dft", "energy_above_hull_meV_per_atom": 34, "magnetic_order": "none"}, "notes_on_the_results": {"notes": ["The remaining notes are on the crystal's structure and ground state.", "Another structure of this formula, one from the Materials Project in space group P4_332, lies 28 meV per atom below the crystal."]}, "run_times": {"this_property": ["r²SCAN single point with electric field gradients (13 atoms, 288 k-points): 16 s on 4 vCPUs (AMD EPYC)."]}}